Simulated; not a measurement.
{"formula": "Sc3NiIr2", "space_group": "P4/mmm", "property": "electric field gradients and quadrupole couplings", "method": {"name": "r²SCAN", "program": "our DFT code", "known_error": "These runs use's own PAW data, which differ from the ground state's."}, "notes": ["The gradients are for atoms at rest. Vzz is the tensor's principal value of largest size. A coupling is the size of eQVzz/h, for the isotope's tabulated quadrupole moment Q (Stone, IAEA, INDC(NDS)-0833, 2021). A site's number counts its element's sites in the structure's order.", "Spin–orbit coupling is left out, which can move the gradients at and beside Ir. In our tests it moved some heavy elements' by next to nothing, and Bi's in Bi₂Se₃ by over half."], "caution": "Some of these results are doubtful; see the notes after them.", "structure": {"cell": {"a": 3.162, "c": 9.773}, "sites": [["Sc", "1a", 0, 0, 0], ["Sc", "2g", 0, 0, 0.3372], ["Ni", "1d", 0.5, 0.5, 0.5], ["Ir", "2h", 0.5, 0.5, 0.1705]], "relaxed_in": "r²SCAN", "starting_structure": "a calculated one from the Alexandria database"}, "values": {"sites": {"Sc1": {"Vzz_1e21_V_per_m2": -0.91, "asymmetry": 0.0, "isotope": "45Sc", "quadrupole_coupling_size_MHz": 4.83, "highest_NQR_line_MHz": 1.04}, "Sc2": {"Vzz_1e21_V_per_m2": -0.38, "asymmetry": 0.0, "isotope": "45Sc", "quadrupole_coupling_size_MHz": 2.04, "highest_NQR_line_MHz": 0.438}, "Ni": {"Vzz_1e21_V_per_m2": -0.16, "asymmetry": 0.0, "isotope": "61Ni", "quadrupole_coupling_size_MHz": 0.63, "highest_NQR_line_MHz": 0.315}, "Ir": {"Vzz_1e21_V_per_m2": 8.49, "asymmetry": 0.0, "Vzz_axis": "along c", "isotope": "191Ir", "quadrupole_coupling_size_MHz": 168, "highest_NQR_line_MHz": 83.8}}}, "ground_state": {"method": "r²SCAN", "program": "our DFT code", "energy_above_hull_meV_per_atom": 20, "magnetic_order": "none"}, "notes_on_the_results": {"notes": ["By Löwdin's projections in our DFT code, Ir's d orbitals hold 8.13 electrons, and dxy + dx²−y² − (dxz + dyz)/2 − dz² is −0.06, with z along the axis of Vzz. These counts move charge from anions to cations, so they compare only between sites with like neighbours, and to about 0.03 electron. A positive imbalance makes Vzz more positive, but uneven p orbitals, which aren't counted, often outweigh it.", "The gradient at Ir is less sure than the known error says.", "The gradient at Ni is less sure than the known error says. In our repeats of gradients over 0.3 × 10²¹ V/m² that passed our other checks, our DFT code's and VASP's sizes differed by over a quarter at 17 of 48 sites of Ni, against 4% of the sites of most other elements.", "At Sc1, Sc2 and Ni, a coarser mesh of k-points may change the gradient by up to a quarter, or by 0.04 × 10²¹ V/m² where it is small.", "The remaining notes are on the crystal's structure and ground state.", "Another structure of this formula, one built by analogy with a form of Sc₃NiPt₂, in space group P-3m1, lies 18 meV per atom below the crystal."]}, "run_times": {"this_property": ["Our DFT code, r²SCAN single point with electric field gradients (6 atoms, 3,888 k-points): 90 s on 4 vCPUs (Intel Xeon).", "Our DFT code, r²SCAN single point with electric field gradients on a coarser k-mesh as a check (6 atoms, 1,960 k-points): 26 s on 4 vCPUs (Intel Xeon).", "Our DFT code, r²SCAN single point (6 atoms, 968 k-points): 24 s on 4 vCPUs (Intel Xeon).", "Together these used 9.3 vCPU-minutes."]}}